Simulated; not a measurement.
{"fragment": "Al(N(CH3)2)F2", "formula": "AlC2H6NF2", "face": "NiAl(100)", "about": "Part of a network of reactions for the thermal atomic layer deposition of NiAl on itself. The slab was cut from the crystal at rev-vdW-DF2's lattice (a = 2.881 Å), and is 8.6 Å thick, with its lowest 57% of atoms held and Al outermost. In rev-vdW-DF2 its surface energy is 26% above that of the lowest face that was tried, (110), at chemical potentials midway between those of the film's equilibria with its two neighbouring solids. In rev-vdW-DF2's tests of this slab with Cl, CO and an adatom, a finer k-mesh than the energies' moved an energy of adsorption by up to 0.02 eV (1.4%), a wider cell (where the site was the same) by 0.007 eV (0.4%), and more held layers by 0.03 eV (1.9%), where the percentages are of those energies' mean size.", "method": "Plane-wave PAW DFT. rev-vdW-DF2 made the structures and vibrations, from starts that learned potentials proposed, and r²SCAN+rVV10, optB88-vdW and RPBE are single points on those structures. optB88-vdW is close kin to rev-vdW-DF2, so their agreement shows little, and RPBE has no dispersion, so it binds large fragments too weakly. A star marks what is adsorbed. Each fragment is alone in its cell on a clean face, where a film that grows is crowded and rough. Energies are electronic, with no zero-point energy unless they say so. The slab is Al48Ni36, with its lowest 48 atoms held, in a cell of 1.00 nm² by 27.5 Å, with a dipole correction. Its k-mesh is 2×2 shifted for structures and 3×3 shifted for energies, which are extrapolated from a Gaussian smearing of 0.2 eV. Each energy had a search for lower electronic states. rev-vdW-DF2's also tested for a magnet, and the other methods have spin only where it found one. Free molecules and solids were relaxed in rev-vdW-DF2 too, in cells and meshes of their own, and each method has one cutoff for them and the slab. Atoms count as bonded within 1.22 times the sum of their covalent radii plus 0.1 Å, and hollows of different stacking aren't told apart. Wavenumbers are with the slab held still, so by the reduced mass the stretch of a bond to one of its atoms is too low, by up to about half where that atom is much the lighter.", "search": "The learned potential PET-MAD relaxed 112 starts, which were made by docking it at random sites. It then tried 96 changes to the lowest. Another learned potential relaxed 144 more starts. DFT relaxed 5 of the proposed structures.", "known_errors": ["Against 9 binding energies of H, O and small molecules on Ru, Rh and Ir, derived from measurements, the mean absolute error was 0.33 eV (29% of the mean size) in rev-vdW-DF2, 0.49 (43%) in r²SCAN+rVV10, 0.33 (29%) in optB88-vdW and 0.29 (25%) in RPBE. In rev-vdW-DF2, all of them were too strong. RPBE's error is mostly that of NH₃ and two alkanes, which it binds too weakly or not at all. In rev-vdW-DF2, 7 differences between them of over 0.2 eV (0.61 on average) were 25% off, and 100% had the right sign. So rev-vdW-DF2 missed our pass mark (0.2 eV and 25%, with differences under 50% off and 85% right in sign). Trends between faces are barely tested. No measured case had a halogen, a precursor or a large ligand, or was on Mo or a compound.", "In all 26 whole reactions that were checked against tabulated enthalpies (of metal halides, carbonyls and RuO₄), all four methods put the way from the gaseous precursor to the film too far uphill, by a mean 1.6 to 1.9 eV a molecule (47% to 57% of the mean size). Their spread doesn't show this error, and how it's shared among the steps is unknown.", "A random 75 early fragments were searched again, about three times as hard and from another seed. In rev-vdW-DF2 that found a state over 0.1 eV lower (3% of a mean formation energy) in 6 of them, by at most 0.8 eV. The larger ones among them had had about 50 to 65 starts on PET-MAD, where later ones have 112."], "first_starts_that_became_something_else_on_PET-MAD": {"Al(N(CH3)2)F* + F*": 1}, "adsorption_energy_eV": {"reaction": "Al(N(CH3)2)F2(g) → Al(N(CH3)2)F2*", "rev-vdW-DF2": -3.08, "r²SCAN+rVV10": -3.38, "optB88-vdW": -3.18, "RPBE": -2.02, "range": "1.36 eV, 47% of their mean size (0.30 eV without RPBE)", "signs": "agree"}, "formation_energy_eV": {"reaction": "Al(solid) + 2 CH4(g) + NH3(g) + 2 HF(g) → Al(N(CH3)2)F2* + 3.5 H2(g)", "rev-vdW-DF2": -4.07, "r²SCAN+rVV10": -4.17, "optB88-vdW": -4.51, "RPBE": -2.42, "range": "2.09 eV, 55% of their mean size (0.44 eV without RPBE)", "signs": "agree"}, "desorption": {"about": "Whole, by detailed balance with an ideal gas, assuming that every collision sticks with no barrier, on 15 sites a nm². It may react sooner. The adsorbate's atoms vibrate harmonically on a rigid slab, with imaginary modes and those under 50 cm⁻¹ raised to that, which understates the entropy of what is loosely bound.", "°C": [200, 300, 400], "rev-vdW-DF2_zero_point_change_on_adsorbing_eV": 0.02, "free_energy_of_adsorption_at_10_Pa_eV": {"rev-vdW-DF2": [-1.66, -1.37, -1.09], "r²SCAN+rVV10": [-1.96, -1.68, -1.39], "optB88-vdW": [-1.76, -1.47, -1.19], "RPBE": [-0.6, -0.32, -0.03]}, "log10_rate_constant_per_s": {"rev-vdW-DF2": [-13.8, -8.2, -4.3], "r²SCAN+rVV10": [-17.0, -10.9, -6.6], "optB88-vdW": [-14.8, -9.1, -5.1], "RPBE": [-2.5, 1.1, 3.6], "range": [14.5, 12.0, 10.2], "range_without_RPBE": [3.2, 2.7, 2.3]}}, "in_rev-vdW-DF2": {"bonded": "Al to 3 Al; N to 1 Al; F to 1 Al", "bonds_to_the_slab_Å": {"Al1–Al(s)": [2.51, 3.11, 3.11], "N6–Al(s)": [2.02], "F12–Al(s)": [1.87]}, "own_bonds_Å": {"Al1–N6": 1.99, "C2–N6": 1.49, "N6–C7": 1.48, "Al1–F11": 1.68, "Al1–F12": 1.87}, "bader_charge_e": "not given, as its basins were doubtful", "work_function_eV": {"clean": 4.22, "with_it": 4.33}, "largest_move_of_a_slab_atom_Å": 0.21, "wavenumbers_cm-1": "66 84 89 128 148 172 194 203 223 243 259 272 336 381 421 481 493 782 868 1003 1071 1079 1140 1192 1381 1407 1410 1432 1435 1448 2880 2898 2942 2967 2971 2985", "poses_and_their_eV_above_it_on_the_structures_mesh": [["Al to 3 Al; N to 1 Al; F to 1 Al", 0.0], ["Al to 4 Al; N to 1 Al; F to 1 Al", 0.01], ["Al to 4 Al; N to 1 Al; F to 1 Al", 0.03], ["Al to 4 Al and 1 Ni; N to 1 Al; F to 1 Al (×2)", 0.25], ["Al to 4 Al; F to 1 Al (×2)", 0.48]], "structure_Å": "Al1 0.00 0.00 2.28; C2 -2.59 -0.83 2.92; H3 -2.86 0.16 2.52; H4 -3.46 -1.50 2.83; H5 -2.34 -0.71 3.98; N6 -1.43 -1.38 2.17; C7 -1.03 -2.64 2.84; H8 -1.82 -3.40 2.78; H9 -0.80 -2.45 3.90; H10 -0.12 -3.07 2.37; F11 0.15 0.32 3.92; F12 1.65 -0.77 1.87; Al(s) -1.77 -1.46 0.18; Al(s) 2.07 -0.65 0.05; Al(s) -0.30 1.10 0.05"}, "run_times": ["a search for a fragment's poses with the learned potential PET-MAD (96 atoms): 526 s on 16 vCPUs (Intel Xeon).", "relaxations with a learned potential, and not DFT (96 atoms): 24 s on one shared H100.", "rev-vdW-DF2 relaxation of a slab, 6 runs (84 to 96 atoms): 53 to 331 s each on 16 vCPUs (AMD EPYC, Intel Xeon).", "rev-vdW-DF2 single point on a slab, with a search for lower electronic states, 4 runs (84 to 96 atoms): 37 to 375 s each on 16 vCPUs (AMD EPYC, Intel Xeon).", "r²SCAN+rVV10 single point on a slab, with a search for lower electronic states, 2 runs (84 to 96 atoms): 130 to 154 s each on 16 vCPUs (AMD EPYC).", "optB88-vdW single point on a slab, with a search for lower electronic states, 2 runs (84 to 96 atoms): 43 to 73 s each on 16 vCPUs (AMD EPYC, Intel Xeon).", "RPBE single point on a slab, with a search for lower electronic states, 2 runs (84 to 96 atoms): 44 to 112 s each on 16 vCPUs (Intel Xeon).", "rev-vdW-DF2 force constants of an adsorbate by finite differences in the DFT code, 2 runs (96 atoms): 651 to 1,692 s each on 16 vCPUs (AMD EPYC, Intel Xeon)."]}